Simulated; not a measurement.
{"formula": "VNi3Rh", "space_group": "Cm", "property": "magnetocrystalline anisotropy and orbital moments", "method": {"name": "r²SCAN with spin–orbit coupling, in the projected form, by second variation, summed by tetrahedra, without the spins' canting", "program": "dft", "known_error": "On 20 ferromagnetic metals in our tests, given their measured structures and orders, it had the measured easy direction for 16 and the anisotropy constant within a factor of two for 10, but another order can reverse its sign. r²SCAN has no unique form for spins that can tilt. On 60 random magnets with small cells, in the DFT code but with smearing, older PAW data and coarser k-meshes, the spin–orbit part in its multicollinear form, which we trust less, differed from the projected form's by a median of 21%, and had the other sign for 6."}, "notes": ["The anisotropy field is 2K/M, the magnetic hardness is √(K/μ₀M²), and the bound on the energy product is for a coercivity as large as that field.", "The anisotropy is for 0 K, and includes the dipolar energy. We haven't tested the orbital moments against measurements.", "An element's sites are numbered as they come in the structure.", "The remaining notes are on the crystal's structure and ground state.", "r²SCAN can give a metal moments that are too large, or that the real one lacks, and can choose the wrong order."], "structure": {"cell": {"a": 8.011, "b": 3.562, "c": 5.662, "beta": 134.02}, "sites": [["V", "2a", 0, 0, 0], ["Ni", "2a", 0.1895, 0, 0.5801], ["Ni", "2a", 0.4025, 0, 0.2051], ["Ni", "2a", 0.7939, 0, 0.3976], ["Rh", "2a", 0.5984, 0, 0.8022]], "relaxed_in": "r²SCAN", "starting_structure": "a calculated one from the Alexandria database"}, "values": {"anisotropy_constant_MJ_per_m3": 0.45, "anisotropy_energy_meV_per_magnetic_atom": 0.054, "easy_axis": "[0.28 0 1]", "hard_axis": "[1 0 0.57]", "direction_is_clear_of_the_k_point_error": true, "anisotropy_field_T": 3.3, "magnetic_hardness_parameter": 2.23, "bound_on_the_energy_product_kJ_per_m3": 23, "spin_magnetisation_T": 0.34, "orbital_moments_μB": {"spins along [0.28 0 1]": {"V": -0.009, "Ni1": 0.049, "Ni2": 0.033, "Ni3": 0.036, "Rh": 0.018}, "spins along b": {"V": -0.009, "Ni1": 0.04, "Ni2": 0.034, "Ni3": 0.033, "Rh": 0.018}}}, "ground_state": {"method": "r²SCAN", "program": "dft", "energy_above_hull_meV_per_atom": 65, "magnetic_order": "ferromagnetic"}, "notes_on_the_results": {"notes": ["Spin–orbit coupling is added to the collinear state by second variation. In r²SCAN the spin moments within atomic spheres are V −0.07, Ni1 0.56, Ni2 0.53, Ni3 0.51, Rh 0.27 μB.", "The easiest direction is [0.28 0 1]. Spins along b cost 0.054 meV per magnetic atom more, and along [1 0 0.57], the hardest, 0.110. The barrier between the first two is K = 0.45 MJ/m³, to within about 0.09 from the k-points and how they are summed.", "In meV per magnetic atom, the energy along b less that along [0.28 0 1] is made of +0.0340 from spin–orbit coupling in second variation with smearing, +0.0210 from removing the smearing and −0.0006 from the dipolar fields between the atoms (without a sample's shape). Half the change in each element's spin–orbit energy is V −0.0006, Ni −0.0124, Rh +0.0450. That splits what two elements cause together equally between them, and would add up to the first part if second order were exact. The shares leave out what removing the smearing adds, so they are at best a rough guide to which element causes the anisotropy.", "Orbital moments are means over a site's atoms, projected on orthogonalised (Löwdin) atomic orbitals, in second variation, and positive where parallel to the atom's spin.", "The dipolar part is summed over the spin density of the run without spin–orbit coupling. It leaves out each atom's field on itself, taking an atom to be all the points that lie nearest to it.", "In its projected form, r²SCAN sees the spin density only along the direction that is being tested, so a tilt of the spins away from that direction has no exchange field. Symmetry lets the spins cant when they lie along some of these directions. The projected form leaves out the energy of that canting, which can exceed the whole anisotropy, and reverse its sign.", "The finest k-mesh has 23,328 points. The directions' energies are summed on it by tetrahedra, which have no smearing but converge more slowly with the k-mesh. The density, the spin and orbital moments and the elements' shares have a Gaussian smearing of 0.1 eV. The PAW data and the cutoff, of 528 eV, are the defaults of the DFT code."]}, "run_times": {"this_property": ["r²SCAN single point (5 atoms, 864 k-points, spin-polarised): 47 s on 4 vCPUs (Intel Xeon).", "NumPy and SciPy, dipolar sum over the spin density: 2 s on 4 vCPUs (Intel Xeon).", "r²SCAN single point with force-theorem magnetic anisotropy, continued from the converged state, 2 runs (5 atoms, 864 k-points, spin-polarised): 9.1 min (6,912-point k-mesh for the non-self-consistent bands) and 25 min (23,328-point k-mesh for the non-self-consistent bands) on 4 vCPUs (Intel Xeon).", "Together these used 2.3 vCPU-hours."]}}